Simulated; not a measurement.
{"formula": "Ca4AsPO", "space_group": "I4mm", "property": "large polarons", "method": {"name": "r²SCAN, by Fröhlich's model and Feynman's solution of it, from the band masses, the Born charges and the vibrations at Γ", "program": "dft", "known_error": "In our tests on six simple semiconductors and halides, the electrons' coupling lay within 20% of the value that follows from measurements in five (listed by Devreese, arXiv:cond-mat/0004497) and was half of it in CuCl (whose measured phonon we took from memory), and holes, edges of d or f bands and compounds of Pb, Bi or Po weren't tested."}, "notes": ["Spin–orbit coupling is left out. Where an edge is made of the levels of As, other than s levels, it can change that carrier's mass severalfold, and the other values change with the mass.", "Masses are in electron masses, at the polar phonons' energy from each band edge, and α is the Fröhlich coupling. The model leaves out short-range forces, which can trap a carrier whatever its α.", "Here k is in the reciprocal vectors of the cell that is given.", "The remaining notes are on the crystal's structure and ground state.", "The gap in r²SCAN is typically 20 to 30% too narrow, by our tests."], "values": {"electron_frohlich_coupling": 1.25, "electron_polaron_binding_meV": 45, "electron_polaron_mass_m_e": 0.41, "hole_frohlich_coupling": 1.83, "hole_polaron_binding_meV": 66, "hole_polaron_mass_m_e": 1.2, "mean_longitudinal_polar_phonon_meV": 35}, "structure": {"cell": {"a": 4.508, "c": 15.245}, "sites": [["Ca", "2a", 0, 0, 0], ["Ca", "2a", 0, 0, 0.3455], ["Ca", "4b", 0, 0.5, 0.1679], ["As", "2a", 0, 0, 0.8071], ["P", "2a", 0, 0, 0.5342], ["O", "2a", 0, 0, 0.164]], "relaxed_in": "r²SCAN", "starting_structure": "a calculated one from the Alexandria database"}, "ground_state": {"method": "r²SCAN", "program": "dft", "energy_above_hull_meV_per_atom": 1, "magnetic_order": "none"}, "notes_on_the_results": {"notes": ["ε∞ is 6.70 and ε₀ is 23.3, and 1/ε∞ − 1/ε₀, as a mean over directions, is 0.106. The longitudinal polar modes that screen most lie between 19 and 60 meV. One mean stands for them only roughly.", "Electrons, at the zone-boundary point k = (0, 0, 1): the conductivity mass is 0.31, and α uses ⟨√m⟩² = 0.35. Summed over the polar modes, α is 1.25, and with a mean phonon of 35 meV the length √(ħ/2mω) is 17.6 Å. The polaron is bound by 45.0 meV, and its mass is 0.41. With the band's anisotropy, the coupling is taken to add to the polaron's mass as α = 1.42 would in a round band. By direction and band, the masses run from about 0.23 to 1.0 or more, so one mass stands for them only roughly.", "Holes, at Γ: the conductivity mass is 0.78, and α uses ⟨√m⟩² = 0.74, over 3 bands. Summed over the polar modes, α is 1.83, and with a mean phonon of 35 meV the length √(ħ/2mω) is 12.1 Å. The polaron is bound by 65.8 meV, and its mass is 1.2. With the band's anisotropy, the coupling is taken to add to the polaron's mass as α = 2.02 would in a round band. The bands' mixing, which is left out, would make the polaron heavier. By direction and band, the masses run from about 0.17 to 1.7 or more, so one mass stands for them only roughly."]}, "run_times": {"this_property": ["r²SCAN DFPT Γ-point phonons, permittivity and Born charges with their ground state (7 atoms, 100 k-points, 600-point k-mesh for the density and further k-points of its own for the field's response): 45 s on 16 vCPUs (Intel Xeon).", "r²SCAN single point with band energies, 2 runs (7 atoms, 75 k-points, bands at 49 k-points): 27 to 28 s each on 4 vCPUs (Intel Xeon).", "Together these used 16 vCPU-minutes."]}}